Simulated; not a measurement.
{"formula": "Mn2CoGe", "space_group": "Imm2", "property": "dilute substitutional solute", "of": {"solute": "P"}, "method": {"name": "r²SCAN supercell, relaxed in a fixed cell and corrected for its strain", "program": "dft", "known_error": "In pure non-magnetic metals, plain r²SCAN missed 22 measured heats of solution by 0.13 eV on average and up to 0.5, 32 changes of volume by 0.6 Å³ and up to 3.8, with transition metals' the worst, and 18 bindings with a vacancy by 0.07 eV and up to 0.2, and all three heats at saturation were 0.3 to 0.7 eV too high; no compound was checked; no magnet was checked in this functional."}, "notes": ["One atom of P took the place of one of Ge or Co or Mn in an antiferromagnetic supercell of 64 atoms that repeats every 10.4 Å, and the atoms were relaxed in the fixed cell. Each of four unlike sites was calculated.", "An element's sites are numbered in the order in which the structure lists them.", "The remaining notes are on the crystal's structure and ground state.", "r²SCAN puts the magnetic metals Cr, Fe and Co too low in energy beside many of their compounds, so one that has been made can seem unstable, most of all where that element is among its competing phases.", "r²SCAN can give a metal moments that are too large, or that the real one lacks, and can choose the wrong order.", "r²SCAN's large moments on Mn made several metals' volumes over 5% too large in our tests."], "caution": "The crystal's structure or ground state is in some doubt; see the notes after the results.", "values": {"replaces": "Ge", "heat_of_solution_from_its_element_eV": -0.32, "chemical_potential_of_the_replaced_atom_for_that_heat_from_its_element_eV": -0.23, "heat_of_solution_at_saturation_eV": 1.19, "change_of_volume_Å3_per_solute_atom": -2.5}, "structure": {"cell": {"a": 3.331, "b": 3.972, "c": 7.922}, "sites": [["Mn", "2a", 0, 0, 0], ["Mn", "2b", 0, 0.5, 0.2505], ["Co", "2a", 0, 0, 0.5023], ["Ge", "2b", 0, 0.5, 0.7566]], "relaxed_in": "r²SCAN", "starting_structure": "a calculated one from the Materials Project"}, "ground_state": {"method": "r²SCAN", "program": "dft", "energy_above_hull_meV_per_atom": 92, "magnetic_order": "antiferromagnetic"}, "notes_on_the_results": {"notes": ["Its heat of solution on Ge is −0.32 eV, counted from black P (space group Cmce; measured enthalpies usually start from red P or else from white P, which lies higher), so dissolving it gives off heat. By these energies the host lies above a mixture of other phases, and so can't grow in equilibrium. The conditions that those would set stand in for its growth, with a chemical potential, counted from the element at 0 K, of −0.23 eV for Ge. The heat would be 0.20 eV on Co, 0.61 eV on Mn1 and 1.29 eV on Mn2. At saturation the heat on Ge is 1.19 eV, with chemical potentials, counted from the elements at 0 K, of −1.50 eV for P and −0.23 eV for Ge, in equilibrium with solid Mn₂Co from our own calculations, solid Mn₅Ge₃ from the Materials Project, solid Co₂MnGe from the Materials Project and solid Mn₆Ge₂P (structure by analogy). That heat depends on how stable solid Mn₂Co and solid Mn₆Ge₂P really are, for which only a predicted structure was used. The higher the heat at saturation, the less dissolves. The host lies 92 meV per atom above its competing phases of other formulas, and is taken as level with them for the chemical potentials, which is a convention: setting them by the host and some of those phases could move a heat by many times that much.", "With the P on Ge, relaxing moves the nearest atoms: 4 Co by 0.03 Å outwards on average; 8 Mn by between 0.09 Å inwards and 0.03 Å outwards. The P ends 0.17 Å off the site, and as nearest neighbours has 4 Co at 2.43 to 3.02 Å and 8 Mn at 2.51 to 2.69 Å. By the cell's stress and the host's bulk modulus, each atom of P would shrink the crystal by 2.5 Å³, or 19% of a mean atom's volume. The P has next to no moment.", "On Co the P would change the volume by +2.7 Å³, has next to no moment, and has 8 Mn at 2.37 to 2.79 Å and 4 Ge at 2.84 to 2.88 Å. On Mn1 it would change the volume by +2.1 Å³, has a moment of 0.12 μB, and has 4 Mn at 2.37 to 2.69 Å, 4 Co at 2.59 Å and 4 Ge at 2.88 to 2.93 Å. On Mn2 it would change the volume by +0.7 Å³, has next to no moment, and has 4 Co at 2.26 to 2.67 Å, 4 Mn at 2.45 to 2.95 Å and 4 Ge at 2.67 Å.", "No site between the atoms was calculated. Each cell was relaxed again after the P had been pushed 0.3 Å off its place, so that no symmetry could hold it. That gained no more than 0.02 eV. A lower form may still have been missed. Zero-point motion and the entropy of vibrations are left out.", "The remaining notes are on the crystal's structure and ground state.", "The crystal's relaxation began in space group F-43m with 4 atoms in the primitive cell, and didn't keep that symmetry.", "Against the structure on which the magnetic orders were first compared, the lowest one's relaxation strains the crystal by up to 28.0%."]}, "run_times": {"this_property": ["Choice of a supercell: 2 s on 16 vCPUs (AMD EPYC).", "r²SCAN single point (8 atoms, 1,536 k-points, spin-polarised): 16 s on 16 vCPUs (AMD EPYC).", "r²SCAN single point, 6 runs (spin-polarised): from 21 s (8 atoms, 1,536 k-points) to 6.5 min (64 atoms, 192 k-points) on 16 vCPUs (AMD EPYC), summing to 22 min.", "r²SCAN relaxation in a fixed cell, 12 runs (64 atoms, 16 k-points, spin-polarised): from 62 s (6 steps) to 3.8 min (15 steps) on 16 vCPUs (AMD EPYC), summing to 26 min.", "Together these used 13 vCPU-hours.", "Its runs, timed or not, include those on the perfect crystal, but not any shared ones behind its elements' energies and its competing phases."]}}